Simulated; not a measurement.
{"material": "amorphous HfO₂", "defect": "Au in place of Hf", "method": "These results are calculated by density functional theory, in the hybrid HSE06 unless a key names another functional. The film is modelled by 6 periodic cells, with no surface, which were chosen from 12 for a low energy and a wide gap. First the learned potential PET-MAD-S 1.6 quenched them from the melt at about 70 K/ps, with springs to keep hot anions from pairing. r²SCAN then aged each by keeping whichever of over 100 local disturbances lowered it, and r²SCAN+rVV10 relaxed it to zero stress. Plain r²SCAN then relaxed its atoms once more. Each site is a random Hf atom of a cell. The film only relaxes about the defect, and isn't melted or annealed with it, so an impurity that was there during growth may be bonded otherwise. Our plane-wave PAW DFT code relaxed each charge at fixed volume and spin, first in r²SCAN (500 eV) from distorted starts and from the neighbouring charges' structures, and then in HSE06 (450 eV) from the best of those, at Γ. Spin–orbit coupling and zero-point motion are left out. Charged cells have Kumagai and Oba's correction, and vertical levels that of Gake et al., both in our own code, with the film's dielectric constants from perturbation theory in r²SCAN, at Γ in one to three of its cells.", "known_error": "In our tests, mostly on vacancies, H and main-group guests in oxides and nitrides, a site's thermodynamic level in HSE06 moved by 0.05 eV in VASP at the same structures (root mean square), by 0.2 in a cell four times as large, and by 0.2 with 60% more starts, which moved a mean of six sites by 0.1. Most hardly moved, and a few by 1 eV or more. Those starts moved HSE06's vertical levels by 0.4 eV, and formation energies in both HSE06 and r²SCAN by 0.2, apart from two sites in Si₃N₄. Where we compared them, HSE06's gaps of such cells lay from about 1.5 eV under measured ones (SiO₂ and AlN) to about 1 over (Nb₂O₅), so whether a level near an edge is in a real film's gap isn't settled.", "check_against_measurements": "In HSE06, eleven vertical levels in amorphous oxides were 0.9 eV from measured absorption, photoemission and detrapping energies (root mean square), which misses our bar of 0.6, though an absorption also has the attraction that these leave out. The error in a change was 1.2 eV, against 2.1 for predicting none. HSE06's thermodynamic levels in two silicate glasses failed against redox potentials in melts: under 80% of pairs were in order, and changes were worse than predicting none. A melt compensates each charge and these cells don't, and the errors follow the defect's charge, by about 1 eV for each unit.", "definitions": "A level is the Fermi level at which two relaxed charges are equal in energy, whatever barrier lies between them. A vertical level keeps the atoms of its first charge, and has no attraction between electron and hole. Each method's edges are its own highest filled and lowest empty levels of the same cell with nothing added. They can be tail states, and they and the film's own traps can lie on the miscoordinated atoms that a fast quench leaves. U is the level at which a charge gains an electron less that at which it loses one. It is given only at sites where every carrier is on or beside the defect, and the spin on the Au changes in both steps with no bond between anions made or broken, so its mean needn't be the difference of the mean levels. A carrier counts as spread if under about half of it lies in a sphere of 15 atoms' volume. So small a cell can't hold a shallow, hydrogen-like state. A state with no unpaired electron is spin-restricted. Each method has its own state of each charge, which is the lowest that it found, except that one with a spread carrier has to be 0.7 eV lower to count, and one with a carrier trapped elsewhere 0.5 eV. Charges that weren't tried can be lower, as the film itself can trap further carriers. A bond is any contact within 0.45 Å of the covalent radii's sum that no third atom bridges at over 80°. Formation energies have the Fermi level at the method's own valence edge, and exchange atoms with fcc Au and hcp Hf. They leave out what the glass itself gained, where undoing the defect shows a gain. If the Au held all the change, its formal valence would be the charge plus 4. An atom's spin or share is that in its Voronoi cell.", "charges_tried": ["0", "−1", "−2", "−3"], "site": "3 of 6", "place_angstrom": [6.68, 6.66, 3.52], "bonds_of_the_Hf_that_was_there_in_r2scan": "O at 1.97, O at 2.07, O at 2.12, O at 2.13, O at 2.15, O at 2.20, O at 2.26 Å", "the_host_cells_atoms_by_number_of_bonds_in_r2scan": {"Hf": {"5": 1, "6": 13, "7": 21, "8": 1}, "O": {"2": 1, "3": 49, "4": 21, "5": 1}}, "structure_before_relaxing_made_from_the_r2scan_host": {"lattice_angstrom": [[10.938, -0.028, -0.03], [-0.025, 11.198, -0.152], [-0.032, -0.155, 10.97]], "positions_angstrom": {"Hf1": [5.98, 1.16, 1.39], "Hf2": [10.53, 9.28, 6.73], "Hf3": [8.79, 0.35, 9.76], "Hf4": [5.12, 8.15, 1.07], "Hf5": [5.06, 5.29, 9.14], "Hf6": [2.03, 9.23, 1.51], "Hf7": [10.78, 1.2, 7.3], "Hf8": [0.88, 11.02, 4.26], "Hf9": [2.1, 4.07, 8.31], "Hf10": [7.64, 8.37, 9.2], "Hf11": [6.44, 10.15, 6.79], "Hf12": [2.28, 2.23, 1.56], "Hf13": [10.41, 8.07, 0.11], "Hf14": [1.04, 5.84, 5.53], "Hf15": [5.57, 2.1, 8.78], "Hf16": [10.15, 6.3, 8.27], "Hf17": [4.31, 5.18, 5.21], "Hf18": [4.87, 4.41, 1.29], "Hf19": [6.79, 6.37, 6.71], "Hf20": [10.22, 4.42, 2.96], "Hf21": [9.7, 7.99, 3.35], "Hf22": [2.2, 5.89, 10.92], "Hf23": [1.15, -0.02, 10.28], "Hf24": [4.48, 10.11, 9.85], "Hf25": [7.17, 3.62, 3.73], "Hf26": [3.73, 8.35, 4.34], "Hf27": [1.99, 2.65, 5.27], "Hf28": [8.8, 1.16, 4.87], "Hf29": [8.14, 5.59, 0.51], "Hf30": [3.17, 10.43, 6.83], "Hf31": [6.45, 10.24, 3.34], "Hf32": [9.12, 10.87, 1.59], "Hf33": [5.0, 1.33, 5.14], "Hf34": [8.44, 3.49, 8.12], "Hf35": [10.64, 3.07, 10.77], "O36": [4.13, 3.11, 4.81], "O37": [10.12, 0.3, 3.44], "O38": [2.72, 10.81, 8.86], "O39": [5.93, 8.7, 10.24], "O40": [3.45, 8.84, 10.97], "O41": [2.77, 8.72, 6.07], "O42": [6.44, 3.84, 8.11], "O43": [6.55, 6.6, 8.76], "O44": [6.88, 2.2, 5.1], "O45": [9.47, 10.98, 6.2], "O46": [2.85, 4.48, 1.15], "O47": [9.28, 4.02, 1.08], "O48": [10.67, 6.25, 3.95], "O49": [9.57, 6.83, 1.56], "O50": [7.49, 10.39, 8.51], "O51": [5.23, 0.78, 10.31], "O52": [7.72, 0.53, 11.42], "O53": [2.3, 9.81, 3.5], "O54": [0.19, 7.32, 6.65], "O55": [2.79, 6.46, 4.64], "O56": [10.61, 10.83, 8.56], "O57": [3.47, 7.97, 2.3], "O58": [5.57, 10.28, 1.34], "O59": [8.95, 9.64, -0.3], "O60": [5.37, 0.91, 7.2], "O61": [8.14, 7.46, 4.57], "O62": [7.1, 8.33, 7.02], "O63": [10.7, 9.17, 4.68], "O64": [1.09, 4.36, 10.06], "O65": [9.1, 3.02, 3.86], "O66": [0.47, 6.8, 9.77], "O67": [8.19, 9.33, 2.62], "O68": [4.89, 10.07, 5.2], "O69": [5.29, 7.09, 5.11], "O70": [1.27, 7.32, 1.15], "O71": [0.41, 4.92, 7.39], "O72": [1.51, 1.97, 10.61], "O73": [8.54, 5.43, 7.22], "O74": [4.37, 6.29, 0.14], "O75": [7.69, 0.67, 2.88], "O76": [10.01, 2.09, 9.04], "O77": [4.01, 3.38, 8.98], "O78": [9.32, 4.5, 9.63], "O79": [0.77, 4.07, 4.46], "O80": [5.13, 5.16, 3.13], "O81": [9.46, 8.28, 8.15], "O82": [4.26, 2.41, 1.27], "O83": [7.54, 1.86, 9.11], "O84": [6.68, 6.8, 1.4], "O85": [0.9, 9.48, -0.3], "O86": [7.26, 10.9, 5.1], "O87": [6.61, 5.03, 5.09], "O88": [9.15, 2.34, 6.62], "O89": [2.61, 4.49, 6.27], "O90": [5.66, 8.41, 3.12], "O91": [1.95, 1.58, 3.46], "O92": [3.05, 0.81, 5.67], "O93": [2.23, 11.33, 0.97], "O94": [5.2, 0.71, 3.31], "O95": [0.23, 1.56, 5.35], "O96": [3.02, 5.78, 8.99], "O97": [1.09, 10.68, 6.47], "O98": [4.92, 5.58, 7.08], "O99": [10.31, 0.84, 0.31], "O100": [0.56, 3.38, 1.78], "O101": [10.72, 9.29, 1.93], "O102": [6.3, 4.62, -0.23], "O103": [8.11, 5.24, 2.87], "O104": [4.79, 9.66, 7.92], "O105": [6.48, 3.09, 1.97], "O106": [8.74, 6.89, 10.13], "O107": [1.59, 2.31, 7.4], "Au108": [6.68, 6.66, 3.52]}}, "gap_in_hse06_ev": 5.76, "gap_in_r2scan_ev": 4.62, "levels": [{"charges": "0/−1", "above_valence_edge_in_hse06_ev": 0.98, "below_conduction_edge_in_hse06_ev": 4.78, "above_valence_edge_in_r2scan_ev": 0.32, "notes_on_hse06": ["Here the spin changes on the atoms beside the Au, and hardly on the Au itself."]}, {"charges": "−1/−2", "above_valence_edge_in_hse06_ev": 2.66, "below_conduction_edge_in_hse06_ev": 3.1, "above_valence_edge_in_r2scan_ev": 1.88}, {"charges": "−2/−3", "above_valence_edge_in_hse06_ev": 2.15, "below_conduction_edge_in_hse06_ev": 3.61, "above_valence_edge_in_r2scan_ev": 1.43}, {"charges": "−1/−3", "above_valence_edge_in_hse06_ev": 2.41, "below_conduction_edge_in_hse06_ev": 3.35, "above_valence_edge_in_r2scan_ev": 1.65}], "vertical_levels": [{"from_charge": "0", "to_charge": "−1", "above_valence_edge_in_hse06_ev": 2.01, "below_conduction_edge_in_hse06_ev": 3.75}, {"from_charge": "−1", "to_charge": "−2", "above_valence_edge_in_hse06_ev": 4.76, "below_conduction_edge_in_hse06_ev": 1.0}, {"from_charge": "−2", "to_charge": "−1", "above_valence_edge_in_hse06_ev": 1.0, "below_conduction_edge_in_hse06_ev": 4.75}, {"from_charge": "−2", "to_charge": "−3", "above_valence_edge_in_hse06_ev": 3.9, "below_conduction_edge_in_hse06_ev": 1.86}, {"from_charge": "−3", "to_charge": "−2", "above_valence_edge_in_hse06_ev": 0.93, "below_conduction_edge_in_hse06_ev": 4.83}], "u_by_charge_in_hse06_ev": {"−2": -0.51}, "states_in_hse06": [{"charge": "0", "unpaired_electrons": 1, "carriers": "on or beside the defect", "lowest_of_the_charges_tried_at_fermi_levels": "below 0.98 eV", "formation_energy_in_r2scan_ev": 12.37, "bonds_of_the_added_Au": "O at 1.94, O at 1.95, O at 1.95, O at 1.97, Hf at 2.92 Å", "atoms_with_most_spin": [{"atom": "O61", "spin": 0.84, "from_the_added_atom_angstrom": 2.0, "bonds": "Au at 1.95, Hf at 2.44, Hf at 2.53 Å"}], "other_minima": [{"uncorrected_energy_over_this_in_hse06_ev": 0.2, "unpaired_electrons": 1, "carriers": "some trapped elsewhere in the film"}], "unpaired_electrons_tried_in_either_method": [1, 3], "starts": {"HSE06": 4, "r²SCAN": 18}, "largest_force_ev_per_angstrom": 0.01, "relaxed_positions_of_atoms_that_moved_over_0.15_angstrom": {"Hf21": [9.84, 8.05, 3.22], "Hf25": [7.03, 3.77, 3.77], "Hf29": [8.19, 5.51, 0.33], "O61": [8.11, 7.25, 4.89], "O67": [8.29, 9.34, 2.78], "O69": [5.2, 7.12, 5.26], "O80": [5.12, 4.88, 3.22], "O84": [6.59, 6.55, 1.37], "O87": [6.47, 4.85, 5.35], "O90": [5.85, 8.31, 3.13], "O103": [8.23, 5.25, 3.0], "Au108": [7.18, 6.87, 3.21]}}, {"charge": "−1", "unpaired_electrons": 0, "carriers": "on or beside the defect", "lowest_of_the_charges_tried_at_fermi_levels": "above 0.98 eV and below 2.41 eV", "formation_energy_in_r2scan_ev": 12.68, "correction_included_in_hse06_ev": 0.15, "bonds_of_the_added_Au": "O at 1.94, O at 1.97, O at 1.97, O at 1.99 Å", "unpaired_electrons_tried_in_either_method": [0, 2], "starts": {"HSE06": 1, "r²SCAN": 16}, "largest_force_ev_per_angstrom": 0.014, "relaxed_positions_of_atoms_that_moved_over_0.15_angstrom": {"Hf19": [6.78, 6.44, 6.56], "Hf25": [7.04, 3.78, 3.75], "Hf29": [8.17, 5.51, 0.32], "O61": [8.14, 7.39, 4.8], "O80": [5.11, 4.86, 3.21], "O84": [6.52, 6.45, 1.34], "O87": [6.49, 4.86, 5.33], "O90": [5.83, 8.31, 3.09], "O103": [8.27, 5.26, 3.09], "Au108": [7.15, 6.84, 3.19]}}, {"charge": "−2", "unpaired_electrons": 1, "carriers": "on or beside the defect", "formation_energy_in_r2scan_ev": 14.57, "correction_included_in_hse06_ev": 0.39, "bonds_of_the_added_Au": "O at 2.08, O at 2.12, O at 2.13, O at 2.28 Å", "atoms_with_most_spin": [{"atom": "Au108", "spin": 0.47}, {"atom": "O87", "spin": 0.18, "from_the_added_atom_angstrom": 2.3, "bonds": "Hf at 2.06, Hf at 2.07, Hf at 2.27, Au at 2.28 Å"}, {"atom": "O69", "spin": 0.18, "from_the_added_atom_angstrom": 2.1, "bonds": "Au at 2.08, Hf at 2.15, Hf at 2.22, Hf at 2.33 Å"}], "other_minima": [{"uncorrected_energy_over_this_in_hse06_ev": 0.08, "unpaired_electrons": 1}], "unpaired_electrons_tried_in_either_method": [1], "starts": {"HSE06": 2, "r²SCAN": 14}, "largest_force_ev_per_angstrom": 0.019, "relaxed_positions_of_atoms_that_moved_over_0.15_angstrom": {"Hf2": [10.2, 9.08, 6.3], "Hf4": [5.19, 8.0, 1.06], "Hf5": [4.87, 5.21, 9.14], "Hf9": [1.94, 4.0, 8.3], "Hf15": [5.53, 2.22, 8.89], "Hf19": [6.67, 6.27, 6.91], "Hf25": [7.08, 3.83, 3.67], "Hf29": [8.33, 5.71, 0.58], "Hf30": [2.99, 10.38, 6.87], "O36": [4.1, 3.01, 5.05], "O43": [6.46, 6.49, 8.94], "O44": [6.84, 2.3, 4.93], "O49": [9.58, 6.97, 1.49], "O53": [2.47, 9.87, 3.42], "O56": [10.55, 10.95, 8.65], "O61": [8.87, 8.2, 5.1], "O62": [6.96, 8.26, 7.16], "O63": [11.1, 9.13, 4.42], "O68": [4.98, 9.95, 5.1], "O77": [3.86, 3.32, 8.56], "O78": [9.13, 4.43, 9.8], "O80": [5.08, 4.77, 3.28], "O82": [4.26, 2.4, 1.43], "O84": [6.5, 6.31, 1.05], "O86": [7.12, 11.06, 5.13], "O87": [6.58, 4.92, 5.35], "O90": [5.81, 8.29, 3.04], "O96": [2.87, 5.69, 9.02], "O97": [0.96, 10.57, 6.44], "O98": [4.77, 5.63, 7.14], "O102": [5.59, 3.92, -0.54], "O103": [8.27, 5.41, 2.99], "O105": [6.6, 3.15, 1.86], "Au108": [6.91, 6.71, 3.97]}}, {"charge": "−3", "unpaired_electrons": 0, "carriers": "on or beside the defect", "lowest_of_the_charges_tried_at_fermi_levels": "above 2.41 eV", "formation_energy_in_r2scan_ev": 15.99, "correction_included_in_hse06_ev": 0.86, "bonds_of_the_added_Au": "O at 2.00, O at 2.08, O at 2.39, Hf at 2.72 Å", "other_minima": [{"uncorrected_energy_over_this_in_hse06_ev": 0.07, "unpaired_electrons": 0}], "unpaired_electrons_tried_in_either_method": [0, 2], "starts": {"HSE06": 2, "r²SCAN": 14}, "largest_force_ev_per_angstrom": 0.019, "relaxed_positions_of_atoms_that_moved_over_0.15_angstrom": {"Hf2": [10.34, 9.13, 6.35], "Hf4": [5.18, 7.98, 1.09], "Hf5": [4.88, 5.22, 9.18], "Hf8": [1.04, 11.07, 4.23], "Hf9": [1.96, 4.01, 8.3], "Hf13": [10.48, 8.18, 0.0], "Hf15": [5.54, 2.23, 8.89], "Hf19": [6.67, 6.19, 6.94], "Hf21": [9.88, 8.07, 3.26], "Hf25": [7.1, 3.99, 3.73], "Hf29": [8.33, 5.7, 0.64], "O36": [4.1, 3.02, 5.01], "O43": [6.48, 6.46, 8.99], "O44": [6.85, 2.29, 4.88], "O49": [9.61, 6.99, 1.46], "O53": [2.5, 9.89, 3.38], "O61": [9.02, 8.19, 5.08], "O62": [6.93, 8.24, 7.24], "O63": [11.15, 9.15, 4.42], "O77": [3.87, 3.32, 8.57], "O78": [9.16, 4.43, 9.79], "O80": [5.12, 4.87, 3.28], "O82": [4.28, 2.41, 1.47], "O84": [6.51, 6.33, 1.08], "O86": [7.11, 11.02, 5.11], "O87": [6.47, 4.86, 5.43], "O96": [2.88, 5.69, 9.06], "O98": [4.74, 5.65, 7.19], "O102": [5.6, 3.92, -0.51], "O103": [8.35, 5.38, 2.98], "O105": [6.61, 3.2, 1.92], "Au108": [7.19, 7.53, 4.63]}}]}